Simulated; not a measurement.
{"formula": "OsGa3", "space_group": "P4_2/mnm", "property": "point defect", "of": {"defect": "Al on Ga's site", "site": ["Ga", "8j", 0.3456, 0.3456, 0.266]}, "method": {"name": "r²SCAN supercell at one k-point, searched from several starting structures in PBEsol, corrected for its size, and set against HSE06's band edges", "program": "VASP 6.6.1, with our DFT code for the band edges and the permittivity, and pydefect 0.10.1 for the correction"}, "notes": ["The remaining notes are on the crystal's structure and ground state.", "In an intermetallic compound, boride, carbide or silicide of a transition metal, the gap in r²SCAN can be too wide as well as too narrow."], "caution": "Some of these results are doubtful; see the notes after them.", "values": {"host_band_gap_eV": 1.15, "stable_charges": [0], "transition_levels": [], "formation_energy_with_fermi_level_at_valence_band_top_eV": {"0": 0.07, "-2": 2.97}, "formation_energy_with_fermi_level_in_mid_gap_eV": 0.07, "growth_for_these_energies": {"favours_the_defect": "most", "chemical_potentials_from_elements_at_0_K_eV": {"Al": -0.36, "Ga": 0.0}, "in_equilibrium_with": ["elemental Ga", "solid OsAl₂ from the Materials Project"]}}, "structure": {"cell": {"a": 6.483, "c": 6.788}, "sites": [["Os", "4f", 0.161, 0.161, 0], ["Ga", "4c", 0, 0.5, 0], ["Ga", "8j", 0.3456, 0.3456, 0.266]], "relaxed_in": "r²SCAN", "starting_structure": "a calculated one from the Materials Project"}, "ground_state": {"method": "r²SCAN", "program": "our DFT code", "energy_above_hull_meV_per_atom": 0, "magnetic_order": "none"}, "notes_on_the_results": {"notes": ["Charges from +2 to −2 were calculated, in a supercell of 64 atoms whose images lie 11.4 Å apart. There, at one mean-value k-point, away from Γ, VASP relaxed 16 defect structures with PBEsol, and then, with r²SCAN, the best at each charge that the defect held. A relaxation stops, often at its first step in the second functional, once it is predicted to gain under 4 meV more in the first or 8 meV in the second, and that gain is counted. One that runs out of steps may have up to 50 meV left. The size correction (after Kumagai and Oba) uses a static permittivity of 27 to 31 by axis. Of two sites it is on the one that is lowest at a charge of 0, by 0.18 eV in PBEsol. Its other charges were started only there, and on another site its levels may differ.", "Aligned by the mean electrostatic potential, HSE06's valence-band top lies 0.15 eV below r²SCAN's, and its conduction-band bottom 0.10 eV above r²SCAN's, whose gap is 0.89 eV with the supercell's settings. These values leave out spin–orbit coupling, which hardly changes the ground state's gap. Unless it is said below, a deep level stays put while those edges move, so its depth changes by that edge's shift.", "The defect is neutral at every Fermi level, with no level in the gap. No negative state was found to be stable in the gap (though the crossing (0/−2) lies only 0.30 eV inside the conduction band).", "At a charge of 0, it has 3 Os at 2.48 to 2.58 Å and 3 Ga at 2.82 to 2.92 Å, where Ga had 3 Os at 2.47 to 2.59 Å and 3 Ga at 2.83 to 2.92 Å.", "At a charge of −2, where it isn't stable, the last carriers may be the band's own, which only so small a cell holds near the defect. An electron that might trap itself beside it wasn't sought. Only the nearest neighbours are listed, so longer bonds may be left out."], "on_the_method": {"known_error": "This sort of defect wasn't checked systematically, but donors' levels deeper than 0.1 eV were 0.4 eV from measured ones on average, and anion vacancies' 0.6 eV; formation energies were 0.5 eV off for Schottky and Frenkel pairs, nearly all in halides, and a like calculation of neutral oxygen vacancies was 0.8 eV off."}}, "run_times": {"this_property": ["Our DFT code, r²SCAN single point (16 atoms, 36 k-points): 8 s on 4 vCPUs (AMD EPYC).", "Our DFT code, HSE06 single point with band energies (16 atoms, 54 k-points, bands at 4 k-points): 3.7 min on 16 vCPUs (Intel Xeon).", "Our DFT code, r²SCAN single point with band energies (16 atoms, 5×5×5 k-mesh, bands at 4 k-points): 21 s on 4 vCPUs (Intel Xeon).", "Our DFT code, r²SCAN DFPT Γ-point phonons, permittivity and Born charges with their ground state (16 atoms, 5×5×5 k-mesh, further k-points of its own for the field's response): 2.9 min on 16 vCPUs (Intel Xeon).", "pydefect, finite-size charge corrections, 13 runs: 1 to 2 s each on 4 vCPUs (AMD EPYC), summing to 18 s.", "Its runs, timed or not, include those on the perfect crystal, and any on an element, but not those behind its hull of competing phases."]}}